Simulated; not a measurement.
{"material": "amorphous Ti₀.₉B₀.₁O₁.₁₉N₀.₅₁ on 4H-SiC", "family": "amorphous insulators on GaN and silicon carbide", "design": {"channel": "4H-SiC", "host": "Ti", "guest": "B", "share": 0.1, "nitrogen": 0.3}, "what": "one cell of amorphous Ti₀.₉B₀.₁O₁.₁₉N₀.₅₁", "formula": "Ti36B4N20O48", "method": "Quenched from the melt with the learned potential PET-MAD, which also gave the vibrations, and relaxed with its cell in r²SCAN (our DFT code). The gap with vibrations is from one snapshot, so its difference from the gap at rest is noisy. A gap is at Γ. It passes over one filled level for every 20 anions, and up to as many empty ones that are spread over fewer than ten atoms. Our DFT code is version 0.2.0, and VASP is version 6.6.1, in our patched build r10. PET-MAD gives forces in two ways, as the gradient of its energy and by a quicker direct prediction, which needn't agree with it. This cell was quenched with the gradient, and the glasses in the method's own check against measurements with the direct forces. The optical permittivity is from r²SCAN in VASP.", "check_against_measurements": {"summary": "Barriers for holes were compared with 18 photoemission values from three groups, mostly of simple oxides on GaN. A change of insulator within one group's values was 0.63 eV off, against 1.03 eV for predicting no change, but among the metal oxides alone it was hardly better than predicting no change. Barriers for electrons failed the same check (1.6 eV off, no better than no change), and oxynitrides, the interface's own dipole and the other properties are unchecked.", "properties": {"barrier for holes": {"bar": "missed, with an error in a change of 0.63 eV, where 0.5 was allowed and predicting no change gives 1.03", "least_change_taken_as_resolved": "0.65 eV"}}, "failed": {"barrier for electrons": "an error in a change of 1.63 eV, against a bar of 0.50 and 1.60 for predicting no change"}}, "known_limit": "Against 12 measured cases on GaN and SiC, ten of this method's conduction edges were within about 0.8 eV, as often high as low. MgO's was about 3 eV too low, and that of an oxide of Al and Ti 1.5 eV too high. So a change in the barrier for electrons between insulators was no better than predicting none.", "caveats": ["By our own rule, a cell is partly crystallised if its cations' strongest Bragg peak is over half a perfect crystal's. Glassy ones have 0.15 to 0.4 of it, and some lie between.", "The hybrid's gaps of these glasses can miss those of real films by about 2 eV either way. Silica's is 9.9 eV against a measured 8.9 (Afanas'ev and Stesmans, 2000), and MgO's barriers on GaN are 2.3 eV for holes and 0.1 for electrons, against a measured 1.2 and 2.8 (Supardan and colleagues, 2019)."], "quench_ps": 13.8, "partly_crystallised": false, "density_g_cm3": 3.411, "optical_permittivity_zz": 5.665, "gap_ev": {"r2scan": 2.525, "hse06": 3.481, "dielectric_dependent_pbe0": 3.615, "dielectric_dependent_pbe0_with_vibrations": 3.403}, "cations": {"B": {"anions_around": 3.0, "median_bond_angstrom": 1.389}, "Ti": {"anions_around": 5.222, "median_bond_angstrom": 1.946}}, "largest_force_left_ev_angstrom": 0.029, "structure_from_learned_potential": {"lattice_angstrom": [[11.134, 0.0, 0.0], [0.0, 11.134, 0.0], [0.0, 0.0, 11.134]], "sites_fractional": [["N", 0.257, 0.8501, 0.6164], ["O", 0.8103, 0.9524, 0.1628], ["B", 0.2414, 0.9849, 0.8781], ["O", 0.6297, 0.1146, 0.1024], ["N", 0.2011, 0.0298, 0.7642], ["O", 0.2898, 0.5063, 0.6496], ["N", 0.6749, 0.8239, 0.7444], ["O", 0.5242, 0.6804, 0.1762], ["N", 0.2699, 0.3009, 0.4119], ["Ti", 0.4553, 0.4499, 0.6718], ["N", 0.0839, 0.1189, 0.2776], ["Ti", 0.5957, 0.2817, 0.837], ["N", 0.7838, 0.6253, 0.8381], ["Ti", 0.4603, 0.076, 0.0426], ["O", 0.7831, 0.5187, 0.3646], ["Ti", 0.7718, 0.8965, 0.319], ["O", 0.0057, 0.5859, 0.2239], ["Ti", 0.1371, 0.3844, 0.0222], ["Ti", 0.8488, 0.5783, 0.2174], ["O", 0.7126, 0.8025, 0.011], ["O", 0.1855, 0.5389, 0.0271], ["O", 0.8456, 0.3942, 0.195], ["Ti", 0.5515, 0.9369, 0.7974], ["Ti", 0.5366, 0.7512, 0.0343], ["Ti", 0.1105, 0.8672, 0.7061], ["Ti", 0.8463, 0.3183, 0.0522], ["N", 0.2054, 0.8543, 0.8893], ["O", 0.9682, 0.7507, 0.9742], ["Ti", 0.1131, 0.2809, 0.3202], ["N", 0.5396, 0.9351, 0.9847], ["Ti", 0.6941, 0.527, 0.9401], ["Ti", 0.4443, 0.9912, 0.3481], ["Ti", 0.0652, 0.0153, 0.4183], ["B", 0.3734, 0.2975, 0.9165], ["Ti", 0.1031, 0.1448, 0.6839], ["O", 0.2926, 0.1894, 0.6098], ["O", 0.468, 0.2354, 0.971], ["N", 0.7834, 0.2836, 0.7692], ["O", 0.4161, 0.3566, 0.8179], ["Ti", 0.7099, 0.9764, 0.0274], ["N", 0.3273, 0.6696, 0.4868], ["N", 0.7585, 0.0485, 0.6302], ["Ti", 0.3272, 0.0141, 0.6194], ["Ti", 0.3111, 0.6814, 0.65], ["O", 0.107, 0.3053, 0.7214], ["O", 0.5534, 0.2714, 0.6619], ["O", 0.7405, 0.3375, 0.5143], ["Ti", 0.1036, 0.8144, 0.0362], ["Ti", 0.9591, 0.3257, 0.7904], ["O", 0.3077, 0.5543, 0.295], ["Ti", 0.7433, 0.6608, 0.4477], ["O", 0.7929, 0.7325, 0.2864], ["N", 0.4544, 0.4342, 0.5028], ["Ti", 0.6366, 0.6452, 0.7353], ["O", 0.8157, 0.9798, 0.9027], ["O", 0.9265, 0.8397, 0.7389], ["N", 0.3987, 0.8313, 0.3241], ["O", 0.7563, 0.8347, 0.4856], ["Ti", 0.8323, 0.7794, 0.8856], ["Ti", 0.4493, 0.2959, 0.4093], ["O", 0.424, 0.0727, 0.2052], ["O", 0.9106, 0.9884, 0.3568], ["O", 0.2604, 0.2962, 0.9574], ["N", 0.4908, 0.0041, 0.6491], ["O", 0.7122, 0.588, 0.5999], ["O", 0.5632, 0.6295, 0.9246], ["Ti", 0.7923, 0.1096, 0.7831], ["Ti", 0.7523, 0.4133, 0.6577], ["N", 0.6206, 0.4616, 0.7677], ["O", 0.9204, 0.4579, 0.6771], ["O", 0.471, 0.6264, 0.6886], ["O", 0.9706, 0.3293, 0.3945], ["O", 0.1133, 0.8638, 0.3846], ["Ti", 0.2647, 0.8338, 0.4375], ["O", 0.9166, 0.6621, 0.5193], ["Ti", 0.7973, 0.8852, 0.6382], ["B", 0.3321, 0.8089, 0.9004], ["O", 0.5839, 0.6683, 0.4144], ["Ti", 0.2847, 0.4984, 0.4699], ["N", 0.5298, 0.1426, 0.4358], ["Ti", 0.6153, 0.1595, 0.2674], ["O", 0.3158, 0.0384, 0.9581], ["O", 0.6246, 0.9694, 0.3126], ["N", 0.1343, 0.3793, 0.1873], ["O", 0.4098, 0.8302, 0.8059], ["Ti", 0.1695, 0.5689, 0.1892], ["O", 0.0459, 0.9856, 0.5958], ["O", 0.5353, 0.3054, 0.27], ["Ti", 0.0208, 0.5791, 0.5965], ["O", 0.6959, 0.3533, 0.9776], ["O", 0.0518, 0.9583, 0.089], ["O", 0.1145, 0.1779, 0.5051], ["N", 0.3054, 0.0037, 0.45], ["Ti", 0.4466, 0.673, 0.3257], ["O", 0.3705, 0.7591, 0.0026], ["N", 0.6227, 0.1081, 0.8277], ["B", 0.2321, 0.2233, 0.5087], ["O", 0.122, 0.6863, 0.6856], ["O", 0.7683, 0.5741, 0.077], ["Ti", 0.9587, 0.0526, 0.1813], ["O", 0.8924, 0.1656, 0.0811], ["O", 0.1713, 0.7349, 0.1576], ["N", 0.9745, 0.3708, 0.9519], ["Ti", 0.5969, 0.1262, 0.5966], ["O", 0.7644, 0.1971, 0.3072], ["O", 0.1184, 0.5104, 0.4839], ["Ti", 0.818, 0.3454, 0.3668], ["O", 0.9667, 0.1457, 0.78]]}, "structure_after_r2scan": {"lattice_angstrom": [[10.914, -0.084, -0.121], [-0.084, 11.108, 0.051], [-0.121, 0.051, 11.303]], "sites_fractional": [["N", 0.2571, 0.8495, 0.6173], ["O", 0.8013, 0.951, 0.162], ["B", 0.2379, 0.9864, 0.8759], ["O", 0.6256, 0.113, 0.1046], ["N", 0.2066, 0.0337, 0.7611], ["O", 0.2892, 0.5036, 0.6486], ["N", 0.6706, 0.8228, 0.7386], ["O", 0.5246, 0.6927, 0.1775], ["N", 0.2721, 0.3039, 0.4088], ["Ti", 0.4552, 0.4451, 0.6758], ["N", 0.0823, 0.1218, 0.2792], ["Ti", 0.6007, 0.2748, 0.8424], ["N", 0.785, 0.6313, 0.8375], ["Ti", 0.454, 0.0721, 0.0457], ["O", 0.7747, 0.5156, 0.3611], ["Ti", 0.7697, 0.8957, 0.3174], ["O", 0.0055, 0.5873, 0.2305], ["Ti", 0.1402, 0.3873, 0.0257], ["Ti", 0.8454, 0.5765, 0.2179], ["O", 0.7116, 0.8068, 0.0016], ["O", 0.185, 0.5426, 0.0312], ["O", 0.8417, 0.3929, 0.1949], ["Ti", 0.5535, 0.9358, 0.7952], ["Ti", 0.5347, 0.7511, 0.0309], ["Ti", 0.1108, 0.8651, 0.7064], ["Ti", 0.8478, 0.3191, 0.0537], ["N", 0.2006, 0.8558, 0.8825], ["O", 0.972, 0.7511, 0.9767], ["Ti", 0.1094, 0.2837, 0.3208], ["N", 0.5348, 0.9353, 0.9842], ["Ti", 0.694, 0.5301, 0.9374], ["Ti", 0.4363, 0.995, 0.3491], ["Ti", 0.0725, 0.0162, 0.4199], ["B", 0.374, 0.2946, 0.9174], ["Ti", 0.1073, 0.1492, 0.6793], ["O", 0.2935, 0.1914, 0.6058], ["O", 0.4683, 0.2278, 0.9689], ["N", 0.7872, 0.2802, 0.7713], ["O", 0.4176, 0.3537, 0.8207], ["Ti", 0.7088, 0.9826, 0.0196], ["N", 0.3268, 0.67, 0.4896], ["N", 0.7574, 0.0501, 0.6324], ["Ti", 0.3253, 0.0149, 0.6189], ["Ti", 0.3131, 0.6809, 0.6505], ["O", 0.1119, 0.3093, 0.7182], ["O", 0.5575, 0.2688, 0.6695], ["O", 0.7361, 0.328, 0.5135], ["Ti", 0.1095, 0.8183, 0.0383], ["Ti", 0.9646, 0.3256, 0.7915], ["O", 0.3103, 0.5553, 0.2976], ["Ti", 0.7465, 0.6579, 0.4458], ["O", 0.7929, 0.731, 0.2872], ["N", 0.4578, 0.4325, 0.5095], ["Ti", 0.644, 0.6411, 0.7266], ["O", 0.8266, 0.9779, 0.9032], ["O", 0.9273, 0.8422, 0.7345], ["N", 0.393, 0.8349, 0.3279], ["O", 0.7586, 0.8329, 0.4841], ["Ti", 0.8362, 0.7851, 0.8857], ["Ti", 0.4539, 0.3023, 0.4042], ["O", 0.4185, 0.0741, 0.2067], ["O", 0.9114, 0.9852, 0.3527], ["O", 0.2615, 0.2977, 0.9607], ["N", 0.4911, 0.0118, 0.6532], ["O", 0.7171, 0.5826, 0.5961], ["O", 0.5579, 0.6231, 0.9313], ["Ti", 0.8001, 0.107, 0.7851], ["Ti", 0.7489, 0.4055, 0.6559], ["N", 0.6242, 0.4613, 0.767], ["O", 0.9191, 0.4556, 0.6784], ["O", 0.4731, 0.624, 0.69], ["O", 0.9667, 0.3349, 0.3933], ["O", 0.1075, 0.8597, 0.3857], ["Ti", 0.2599, 0.8318, 0.4406], ["O", 0.9215, 0.6564, 0.5144], ["Ti", 0.7928, 0.8859, 0.6351], ["B", 0.3282, 0.8089, 0.8958], ["O", 0.582, 0.6676, 0.4142], ["Ti", 0.286, 0.4981, 0.474], ["N", 0.5257, 0.1478, 0.436], ["Ti", 0.6154, 0.1566, 0.2654], ["O", 0.3049, 0.0374, 0.9642], ["O", 0.6204, 0.975, 0.3195], ["N", 0.1325, 0.3814, 0.1878], ["O", 0.4102, 0.8286, 0.8056], ["Ti", 0.1692, 0.5708, 0.1913], ["O", 0.0502, 0.9902, 0.5926], ["O", 0.5455, 0.309, 0.2706], ["Ti", 0.0242, 0.5722, 0.5958], ["O", 0.6965, 0.3543, 0.9753], ["O", 0.0524, 0.9574, 0.0944], ["O", 0.1113, 0.1849, 0.5012], ["N", 0.2938, 0.0069, 0.4497], ["Ti", 0.445, 0.677, 0.3225], ["O", 0.3638, 0.757, 0.9976], ["N", 0.6322, 0.1034, 0.8442], ["B", 0.2331, 0.2275, 0.5049], ["O", 0.1228, 0.6827, 0.6864], ["O", 0.773, 0.5749, 0.0735], ["Ti", 0.9558, 0.0501, 0.1831], ["O", 0.8874, 0.1636, 0.0811], ["O", 0.175, 0.737, 0.1601], ["N", 0.9762, 0.3705, 0.9519], ["Ti", 0.599, 0.1321, 0.591], ["O", 0.7687, 0.1899, 0.307], ["O", 0.1175, 0.5022, 0.4848], ["Ti", 0.8111, 0.3429, 0.3655], ["O", 0.9747, 0.1463, 0.7811]]}, "run_times": ["r²SCAN and HSE06 on the channel's crystal in our DFT code (8 atoms): 8 s on 16 vCPUs (Intel Xeon).", "melt and quench of the insulator on the channel with PET-MAD, 10 runs (286 atoms): 912 to 1,858 s each on 16 vCPUs (AMD EPYC, Intel Xeon).", "r²SCAN relaxation of the stack in our DFT code, 10 runs (382 atoms): 251 to 550 s each on 16 vCPUs (AMD EPYC, Intel Xeon).", "melt, quench and vibrations of the glass with PET-MAD, on its energy's gradient, 6 runs (108 atoms): 3,358 to 4,838 s each on 4 vCPUs (AMD EPYC).", "r²SCAN relaxation of the glass in our DFT code, 6 runs (108 atoms): 186 to 357 s each on 16 vCPUs (AMD EPYC, Intel Xeon).", "levels of the glass in our DFT code, once with HSE06 and twice with dielectric-dependent PBE0, 6 runs (108 atoms): 272 to 725 s each on 16 vCPUs (AMD EPYC, Intel Xeon)."]}